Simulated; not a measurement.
{"formula": "Sc6Cu5Ag", "space_group": "Cmmm", "property": "electric field gradients and quadrupole couplings", "method": {"name": "r²SCAN", "program": "dft", "known_error": "In our tests on 74 crystals, 83 quadrupole couplings of various elements lay typically 10% from the measured ones, and within 25% four times in five, though small ones can be far off."}, "caution": "Some of these results are doubtful; see the notes after them.", "structure": {"cell": {"a": 4.617, "b": 13.849, "c": 6.553}, "sites": [["Sc", "4k", 0, 0, 0.2415], ["Sc", "8n", 0, 0.3296, 0.2458], ["Cu", "2b", 0.5, 0, 0], ["Cu", "4i", 0, 0.1644, 0], ["Cu", "4j", 0, 0.1656, 0.5], ["Ag", "2c", 0.5, 0, 0.5]], "relaxed_in": "r²SCAN", "starting_structure": "a calculated one from the Alexandria database"}, "values": {"sites": null}, "ground_state": {"method": "r²SCAN", "program": "dft", "energy_above_hull_meV_per_atom": 10, "magnetic_order": "none"}, "notes_on_the_results": {"notes": ["The gradients are for atoms at rest. Vzz is the tensor's principal value of largest size, in 10²¹ V/m², and η its asymmetry. C_Q is the size of eQVzz/h, for ⁶³Cu, which has spin 3/2 and Q = −220 mb (Stone, IAEA, INDC(NDS)-0833, 2021). A site's number counts its element's sites in the structure's order. None is given as a value, since a gradient at Cu didn't settle.", "At Cu1, Vzz = −0.72 along b and η = 0.96, so ⁶³Cu has C_Q = 3.83 MHz and its NQR line at 2.19 MHz. A coarser mesh of k-points changes it by 8%.", "The gradient at Cu2 didn't settle, since its Vzz of about −0.23 changes by 0.07 on a coarser mesh of k-points.", "At Cu3, Vzz = −0.44 along c and η = 0.75, so ⁶³Cu has C_Q = 2.34 MHz and its NQR line at 1.28 MHz. A coarser mesh of k-points changes it by 18%.", "By Löwdin's projections, Cu1's d orbitals hold 9.69 electrons, and dxy + dx²−y² − (dxz + dyz)/2 − dz² is 0.00, with z along the axis of Vzz; Cu3's d orbitals hold 9.69 electrons, and dxy + dx²−y² − (dxz + dyz)/2 − dz² is 0.00, with z along the axis of Vzz. These counts move charge from anions to cations, so they compare only between sites with like neighbours, and to about 0.03 electron. A positive imbalance makes Vzz more positive, but uneven p orbitals, which aren't counted, often outweigh it.", "Vzz at other sites: Sc1 −0.08, Sc2 −0.05, Ag +0.74.", "At another element's site that isn't called unsure, a coarser mesh of k-points may change the gradient by up to a quarter, or by 0.04 × 10²¹ V/m² where it is small."]}, "run_times": {"this_property": ["r²SCAN single point with electric field gradients, 2 runs (12 atoms): 16 s (432 k-points) and 25 s (900 k-points) on 16 vCPUs (AMD EPYC).", "r²SCAN single point (12 atoms, 432 k-points): 21 s on 16 vCPUs (AMD EPYC).", "Together these used 17 vCPU-minutes."]}}